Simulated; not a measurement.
{"formula": "Bi2Te3", "space_group": "R3m", "property": "effective masses", "method": {"name": "HSE06 with spin–orbit coupling and without phonons, as the bare bands' conductivity masses, averaged over each edge's carriers at 300 K", "program": "dft"}, "notes": ["Coordinates of k are in the reciprocal axes of the conventional cell.", "The remaining notes are on the crystal's structure and ground state.", "The ground state's two gaps alone don't show whether spin–orbit coupling has inverted the bands.", "Without spin–orbit coupling, the gap in r²SCAN+rVV10 of a compound of Pb, Bi or Po can be far wider than the real one, as it is in PbTe and Bi₂Te₃.", "With spin–orbit coupling a gap in r²SCAN+rVV10 is usually too narrow, unless the bands are inverted, so it needn't be nearer the real one than the gap without."], "caution": "Some of these results are doubtful; see the notes after them.", "values": {"electron_mass_mₑ": 0.25, "electron_mass_in_the_lightest_direction_mₑ": 0.17, "electron_mass_in_the_heaviest_direction_mₑ": 2.6, "electron_density_of_states_mass_mₑ": 0.58, "effective_density_of_conduction_states_at_300_K_per_cm3": 1.1e+19, "hole_mass_mₑ": 0.58, "hole_mass_in_the_lightest_direction_mₑ": 0.48, "hole_mass_in_the_heaviest_direction_mₑ": 1.1, "hole_density_of_states_mass_mₑ": 1.6, "effective_density_of_valence_states_at_300_K_per_cm3": 5.2e+19}, "measured": ["Measured on Bi2Te3 (tetradymite, R-3m): electron mass 0.58 m_e (density-of-states).", "Measured on Bi2Te3 (R-3m): hole mass 0.21 m_e (300 K).", "Measured on Bi2Te3 (R-3m): hole mass 0.2 m_e (300 K)."], "structure": {"cell": {"a": 4.371, "c": 32.135}, "sites": [["Bi", "3a", 0, 0, 0], ["Bi", "3a", 0, 0, 0.13], ["Te", "3a", 0, 0, 0.2799], ["Te", "3a", 0, 0, 0.5169], ["Te", "3a", 0, 0, 0.7318]], "relaxed_in": "r²SCAN+rVV10", "starting_structure": "a calculated one from the Alexandria database"}, "ground_state": {"method": "r²SCAN+rVV10", "program": "dft", "energy_above_hull_meV_per_atom": 10, "magnetic_order": "none"}, "notes_on_the_results": {"notes": ["Electrons at 300 K, from the DFT code's levels in HSE06, with spin–orbit coupling. The sums are on a k-mesh of 9,600 points, which is filled where there are carriers. HSE06's levels were found at 28 distinct points, and give a gap of 0.26 eV. The electrons lie in two valleys near k = (0, 0, 0.6).", "Over all their valleys, the conductivity mass is 0.17 mₑ in the ab plane and 2.59 along c, with a harmonic mean of 0.25. The density-of-states mass is 0.58 mₑ, and so the complexity factor is 3.6, which is that mass over the conductivity mass's harmonic mean in all three directions, both unrounded, to the power 3/2. Among the calculated states within 0.1 eV of the edge, the next band lies at least 0.64 eV higher at the same wavevector.", "The least direct gap is only 0.30 eV. Light masses often go nearly as that gap, and then share HSE06's error in it. Their mean at 300 K can be well above the mass at the edge itself.", "Holes at 300 K, from the DFT code's levels in HSE06, with spin–orbit coupling. The sums are on a k-mesh of 6,912 points, which is filled where there are carriers. HSE06's levels were found at 122 distinct points, and give a gap of 0.25 eV. The holes lie in six valleys near k = (0.03, 0, 0.42). Another maximum is 0.15 eV further from the gap, in six valleys near k = (0.23, 0.23, 0). At the edge the first two levels, usually one band's two spins, lie 0.04 eV apart. The density-of-states mass allows for that, and the distance to the next band is taken from their mean.", "Over all their valleys, the conductivity mass is 0.48 mₑ in the ab plane and 1.07 along c, with a harmonic mean of 0.58. The density-of-states mass is 1.63 mₑ, and so the complexity factor is 4.7, which is that mass over the conductivity mass's harmonic mean in all three directions, both unrounded, to the power 3/2. Among the calculated states within 0.1 eV of the edge and the valleys within 0.2 eV, the next band lies at least 0.12 eV lower at the same wavevector.", "HSE06 can misplace one valley against another by 0.1 eV. The assured values, the least that are left with any one moved that far, though none beyond 0.2 eV is moved towards the edge, are 1.63 mₑ for the density-of-states mass and 4.7 for the complexity factor. With such a move either way, of the farther valleys too, or with none, the conductivity mass is estimated at 0.47 to 0.48 mₑ in whichever direction is then lightest, and 0.85 to 1.07 in the heaviest.", "The edge itself lies off its valley's centre, 0.01 eV nearer the gap, where the first two levels part. The distance to the next band is taken from their mean.", "The least direct gap is only 0.31 eV. Light masses often go nearly as that gap, and then share HSE06's error in it. Their mean at 300 K can be well above the mass at the edge itself.", "The remaining notes are on the crystal's structure and ground state.", "The crystal lies 10 meV per atom above another structure of this formula, a measured one (COD 9012064) in space group R-3m."], "on_the_method": {"known_error": "We have no test on so narrow a gap, and in our tests on 15 crystals without moments and with gaps over 1 eV, HSE06's electron masses were typically 10% from the measured ones, while holes' are less sure."}}, "run_times": {"this_property": ["HSE06 single point with band energies (5 atoms, 100 k-points, bands at 3 k-points): 59 s on 16 vCPUs (Intel Xeon).", "r²SCAN single point with band energies, 2 runs (5 atoms, 49 k-points, bands at 55 k-points): 26 to 27 s each on 4 vCPUs (Intel Xeon).", "r²SCAN+SOC single point with band energies, 15 runs (5 atoms, 49 k-points): from 24 s (bands at 46 k-points) to 51 s (bands at 92 k-points) on 16 vCPUs, summing to 8.8 min.", "r²SCAN+SOC single point with band energies, 12 runs (5 atoms, 49 k-points): from 27 s (bands at 1 k-point) to 79 s (bands at 25 k-points) on 4 vCPUs, summing to 8.5 min.", "HSE06+SOC single point with band energies, 11 runs (5 atoms, 49 k-points): from 2.1 min (bands at 2 k-points) to 17 min (bands at 19 k-points) on 16 vCPUs, summing to 1.9 h.", "Together these used 33 vCPU-hours."]}}